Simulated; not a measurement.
{"formula": "HfCoCuGa", "space_group": "F-43m", "property": "altermagnetism and spin splitting", "method": {"name": "r²SCAN", "program": "dft", "known_error": "Its classing of a given order agreed with a second analysis for all 137 antiferromagnets in our tests, so it is as sure as the calculated order and structure."}, "notes": ["In the calculated order, spins are opposed in half of the Co–Co pairs at 4.31 Å and in all at 6.10 Å. The real crystal's pattern can be another.", "The values leave out spin–orbit coupling.", "The remaining notes are on the crystal's structure and ground state.", "r²SCAN puts the magnetic metals Cr, Fe and Co too low in energy beside many of their compounds, so one that has been made can seem unstable, most of all where that element is among its competing phases.", "r²SCAN can give a metal moments that are too large, or that the real one lacks, and can choose the wrong order."], "caution": "The crystal's structure or ground state is in some doubt; see the notes after the results.", "values": {"is_altermagnet": false, "largest_spin_moment_within_a_sphere_μB": 1.41}, "structure": {"cell": {"a": 6.101}, "sites": [["Hf", "4a", 0, 0, 0], ["Co", "4c", 0.25, 0.25, 0.25], ["Cu", "4d", 0.75, 0.75, 0.75], ["Ga", "4b", 0.5, 0.5, 0.5]], "relaxed_in": "r²SCAN", "starting_structure": "a calculated one from the Open Quantum Materials Database"}, "ground_state": {"method": "r²SCAN", "program": "dft", "energy_above_hull_meV_per_atom": 86, "magnetic_order": "antiferromagnetic"}, "notes_on_the_results": {"notes": ["It isn't an altermagnet, since a translation takes one spin's atoms to the other's, which makes the two spins' bands the same at every k-point. None of the orders that were searched is one.", "The remaining notes are on the crystal's structure and ground state.", "In its magnetic order, a distortion strains the crystal by up to 0.5% and shifts atoms by up to 0.02 Å, which is averaged out in the structure that is given."]}}